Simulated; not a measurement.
{"formula": "TaPd5Pt2", "space_group": "Pbam", "property": "relaxed structure and formation energy", "method": {"name": "r²SCAN", "program": "dft", "known_error": "On alloys and other crystals with few anions or none in our tests, it missed measured formation enthalpies by 0.05 eV per atom and volumes by 1.5% on average. Its competing phases and elements may have used any of our builds. Put on one zero, their energies agreed within 0.13 meV per atom in nine of ten, but about one magnetic run in fifty ended in another state."}, "notes": ["A learned potential took the relaxation's first steps, and DFT finished it. No distortion of lower symmetry was looked for, except any that an order of spins or orbitals brings, so the crystal may be unstable against one.", "The values with spin–orbit coupling rest on a further run, with no atom moved. All the others leave it out.", "The hull is built from a list of measured and predicted phases of these elements, in the same method. Most of those were relaxed by a learned potential and then loosely by DFT, which in a few left the potential's cell as it was.", "In our tests the cohesive energies of 22 transition metals missed by 0.4 eV per atom on average, and a compound carries its elements' errors in proportion.", "The states at the Fermi level are averaged over about 0.1 eV.", "A label such as Pd1 counts that element's sites, in the structure's order.", "The formation energy is relative to bcc Ta, fcc Pd (ferromagnetic in r²SCAN, unlike the real metal; the moments lower that metal by about 10 meV per Pd atom) and fcc Pt.", "Our list of phases has no other structure of this formula, so none was compared."], "structure": {"cell": {"a": 5.589, "b": 11.133, "c": 3.904}, "sites": [["Ta", "2a", 0, 0, 0], ["Pd", "2c", 0, 0.5, 0], ["Pd", "4g", 0.0029, 0.2445, 0], ["Pd", "4h", 0.2475, 0.6253, 0.5], ["Pt", "4h", 0.2422, 0.8802, 0.5]], "relaxed_in": "r²SCAN", "before_relaxation": {"source": "a calculated one from the Open Quantum Materials Database", "space_group": "Pbam", "cell": {"a": 5.634, "b": 11.219, "c": 3.924}, "sites": [["Ta", "2a", 0, 0, 0], ["Pd", "2c", 0, 0.5, 0], ["Pd", "4g", 0.0014, 0.2445, 0], ["Pd", "4h", 0.249, 0.6249, 0.5], ["Pt", "4h", 0.243, 0.88, 0.5]]}}, "values": {"formation_energy_eV_per_atom": -0.4, "energy_above_hull_meV_per_atom": 5, "cohesive_energy_eV_per_atom": 5.38, "band_gap_eV": 0.0, "states_at_fermi_level_per_eV_per_atom": 0.65, "unenhanced_sommerfeld_coefficient_mJ_per_K2_per_mol_of_atoms": 1.54, "density_g_per_cm3": 15.08, "volume_Å3_per_atom": 15.18, "magnetic_order": "none", "formation_energy_with_spin_orbit_eV_per_atom": -0.394, "band_gap_with_spin_orbit_eV": 0.0, "states_at_fermi_level_with_spin_orbit_per_eV_per_atom": 0.66, "dimensions_of_bonding": 3, "is_polar": false, "nearest_neighbours_Å": {"Ta–Pd": 2.72, "Ta–Pt": 2.72, "Pd–Pt": 2.73}, "neighbours": {"Ta": "8 Pd (2 at 2.72, 4 at 2.78 and 2 at 2.79 Å) and 4 Pt at 2.72 Å [cuboctahedron]", "Pd1": "4 Pt at 2.77 Å, 6 Pd (4 at 2.77 and 2 at 2.84 Å) and 2 Ta at 2.79 Å [cuboctahedron]", "Pd2": "1 Ta at 2.72 Å, 7 Pd at 2.74 to 2.84 Å and 4 Pt (2 at 2.76 and 2 at 2.85 Å) [cuboctahedron]", "Pd3": "4 Pt at 2.73 to 2.84 Å, 6 Pd (2 at 2.74, 2 at 2.77 and 2 at 2.81 Å) and 2 Ta at 2.78 Å [cuboctahedron]", "Pt": "2 Ta at 2.72 Å and 10 Pd at 2.73 to 2.85 Å [cuboctahedron]"}, "shortest_distances_of_other_pairs_Å": {"Pt–Pt": 3.8, "Ta–Ta": 3.9}, "lowest_mixture_of_other_formulas": [{"formula": "TaPd8", "space_group": "I4/mmm", "share_of_atoms": 0.422, "formation_energy_eV_per_atom": -0.328, "structure_is_from": "OQMD"}, {"formula": "TaPd4Pt4", "space_group": "I4/mmm", "share_of_atoms": 0.328, "formation_energy_eV_per_atom": -0.403, "structure_is_by_analogy": true}, {"formula": "Ta2Pd5Pt5", "space_group": "C2/m", "share_of_atoms": 0.25, "formation_energy_eV_per_atom": -0.537, "structure_is_from": "Alexandria"}], "energy_above_that_mixture_meV_per_atom": 5}, "notes_on_the_results": {"notes": ["The relaxed crystal is itself among the listed phases, one from OQMD.", "No lower state came from starting with parallel or opposed spins."]}, "run_times": {"relaxation_and_ground_state": ["The learned potential PET-MAD, first guess at the structure, which DFT may not use (16 atoms): 14 s on 4 vCPUs (AMD EPYC).", "r²SCAN single point, 3 runs (16 atoms): from 23 s (32 k-points, spin-polarised) to 27 s (160 k-points, light settings) on 4 vCPUs (Intel Xeon), summing to 74 s.", "r²SCAN single point, 9 runs: from 13 s to 34 s (both of those: 16 atoms, 140 k-points, spin-polarised, light settings) on 16 vCPUs, summing to 3.4 min.", "r²SCAN relaxation (16 atoms, 180 k-points, 5 steps): 15 s on 16 vCPUs (Intel Xeon).", "r²SCAN single point with band energies (16 atoms, 180 k-points, bands at 179 k-points): 48 s on 16 vCPUs (Intel Xeon).", "r²SCAN single point with density of states (16 atoms, 108 k-points, 864-point k-mesh for the density of states): 19 s on 16 vCPUs (Intel Xeon).", "r²SCAN+SOC single point with density of states (16 atoms, 108 k-points, 864-point k-mesh for the density of states): 3.0 min on 16 vCPUs (Intel Xeon).", "Together these used 2.2 vCPU-hours."]}}